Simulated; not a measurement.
{"material": "amorphous Ti₀.₇Al₀.₃O₁.₃₅N₀.₃₄ on GaN", "family": "amorphous insulators on GaN and silicon carbide", "design": {"channel": "GaN", "host": "Ti", "guest": "Al", "share": 0.3, "nitrogen": 0.2}, "what": "one cell of amorphous Ti₀.₇Al₀.₃O₁.₃₅N₀.₃₄", "formula": "Al12Ti29N14O55", "method": "Quenched from the melt with the learned potential PET-MAD, which also gave the vibrations, and relaxed with its cell in r²SCAN (our DFT code). The gap with vibrations is from one snapshot, so its difference from the gap at rest is noisy. A gap is at Γ. It passes over one filled level for every 20 anions, and up to as many empty ones that are spread over fewer than ten atoms. The number of empty levels that are passed over is 1 in r²SCAN, 1 in HSE06, and in dielectric-dependent PBE0 1 at rest and 0 in the snapshot. So those four gaps may not all end on the same level. With no empty level passed over in each, and the same filled ones, the gaps would be 2.54, 3.49, 4.01 and 3.92 eV. Our DFT code is version 0.2.0, and VASP is version 6.6.1, in our patched build r10. PET-MAD gives forces in two ways, as the gradient of its energy and by a quicker direct prediction, which needn't agree with it. This cell was quenched with the gradient, and the glasses in the method's own check against measurements with the direct forces. The optical permittivity is from r²SCAN in VASP.", "check_against_measurements": {"summary": "Barriers for holes were compared with 18 photoemission values from three groups, mostly of simple oxides on GaN. A change of insulator within one group's values was 0.63 eV off, against 1.03 eV for predicting no change, but among the metal oxides alone it was hardly better than predicting no change. Barriers for electrons failed the same check (1.6 eV off, no better than no change), and oxynitrides, the interface's own dipole and the other properties are unchecked.", "properties": {"barrier for holes": {"bar": "missed, with an error in a change of 0.63 eV, where 0.5 was allowed and predicting no change gives 1.03", "least_change_taken_as_resolved": "0.65 eV"}}, "failed": {"barrier for electrons": "an error in a change of 1.63 eV, against a bar of 0.50 and 1.60 for predicting no change"}}, "known_limit": "Against 12 measured cases on GaN and SiC, ten of this method's conduction edges were within about 0.8 eV, as often high as low. MgO's was about 3 eV too low, and that of an oxide of Al and Ti 1.5 eV too high. So a change in the barrier for electrons between insulators was no better than predicting none.", "caveats": ["By our own rule, a cell is partly crystallised if its cations' strongest Bragg peak is over half a perfect crystal's. Glassy ones have 0.15 to 0.4 of it, and some lie between.", "The hybrid's gaps of these glasses can miss those of real films by about 2 eV either way. Silica's is 9.9 eV against a measured 8.9 (Afanas'ev and Stesmans, 2000), and MgO's barriers on GaN are 2.3 eV for holes and 0.1 for electrons, against a measured 1.2 and 2.8 (Supardan and colleagues, 2019)."], "quench_ps": 14.1, "partly_crystallised": false, "density_g_cm3": 3.305, "optical_permittivity_zz": 4.501, "gap_ev": {"r2scan": 2.629, "hse06": 3.573, "dielectric_dependent_pbe0": 4.098, "dielectric_dependent_pbe0_with_vibrations": 3.922}, "cations": {"Al": {"anions_around": 4.25, "median_bond_angstrom": 1.78}, "Ti": {"anions_around": 5.172, "median_bond_angstrom": 1.946}}, "largest_force_left_ev_angstrom": 0.047, "structure_from_learned_potential": {"lattice_angstrom": [[11.2, 0.0, 0.0], [0.0, 11.2, 0.0], [0.0, 0.0, 11.2]], "sites_fractional": [["O", 0.5694, 0.117, 0.6169], ["O", 0.5337, 0.2967, 0.0999], ["O", 0.6409, 0.033, 0.1106], ["O", 0.1511, 0.0989, 0.0877], ["O", 0.1452, 0.778, 0.5511], ["Al", 0.2803, 0.2932, 0.4627], ["O", 0.948, 0.1746, 0.9439], ["N", 0.0602, 0.5408, 0.5256], ["O", 0.9817, 0.2259, 0.4042], ["Ti", 0.7861, 0.3701, 0.6247], ["N", 0.0974, 0.7167, 0.7656], ["Al", 0.8283, 0.19, 0.4058], ["O", 0.5463, 0.6954, 0.5099], ["O", 0.2554, 0.868, 0.3177], ["Ti", 0.6762, 0.2351, 0.1149], ["O", 0.6855, 0.5398, 0.9165], ["Al", 0.4266, 0.1867, 0.8111], ["Ti", 0.8192, 0.8781, 0.4495], ["Ti", 0.0368, 0.0492, 0.4501], ["Ti", 0.6748, 0.0221, 0.9062], ["Ti", 0.9078, 0.8319, 0.9249], ["O", 0.8513, 0.8014, 0.1186], ["O", 0.4148, 0.9501, 0.4958], ["Ti", 0.0014, 0.0501, 0.0375], ["O", 0.3919, 0.962, 0.0373], ["O", 0.117, 0.4803, 0.7581], ["O", 0.5502, 0.8096, 0.2026], ["O", 0.0866, 0.9985, 0.6107], ["O", 0.2991, 0.2641, 0.1774], ["O", 0.9164, 0.0488, 0.1752], ["O", 0.1175, 0.2079, 0.7861], ["Ti", 0.0369, 0.5785, 0.8644], ["O", 0.3367, 0.1243, 0.6916], ["O", 0.2518, 0.6382, 0.4109], ["N", 0.1855, 0.3725, 0.3515], ["N", 0.742, 0.3302, 0.7816], ["Ti", 0.171, 0.818, 0.8903], ["Ti", 0.1688, 0.6227, 0.6243], ["Ti", 0.6625, 0.6177, 0.5992], ["O", 0.4718, 0.5605, 0.2806], ["Ti", 0.3686, 0.5954, 0.9612], ["O", 0.2411, 0.5507, 0.187], ["O", 0.8281, 0.7036, 0.3601], ["O", 0.9291, 0.4442, 0.9067], ["O", 0.772, 0.2454, 0.2672], ["Ti", 0.8447, 0.296, 0.9211], ["O", 0.9476, 0.3399, 0.6283], ["Ti", 0.7197, 0.063, 0.6058], ["Ti", 0.3242, 0.0166, 0.358], ["O", 0.4529, 0.8549, 0.7151], ["N", 0.052, 0.8821, 0.992], ["N", 0.4574, 0.339, 0.7671], ["O", 0.3458, 0.1947, 0.9485], ["Ti", 0.788, 0.9463, 0.1584], ["Al", 0.8181, 0.5338, 0.0125], ["N", 0.5929, 0.8493, 0.9236], ["Ti", 0.4259, 0.4497, 0.6382], ["Ti", 0.1796, 0.0752, 0.7306], ["Al", 0.5062, 0.9506, 0.147], ["O", 0.3471, 0.4432, 0.9903], ["N", 0.1728, 0.1035, 0.3534], ["O", 0.9188, 0.4551, 0.3585], ["Ti", 0.0498, 0.3841, 0.4532], ["Ti", 0.4432, 0.8988, 0.8748], ["O", 0.8243, 0.9695, 0.9761], ["Ti", 0.9116, 0.6114, 0.4769], ["O", 0.9444, 0.5427, 0.1339], ["N", 0.8033, 0.5344, 0.5674], ["O", 0.7455, 0.041, 0.7651], ["Ti", 0.6029, 0.6803, 0.8779], ["Al", 0.874, 0.6767, 0.2123], ["O", 0.9106, 0.7671, 0.5585], ["O", 0.5003, 0.6376, 0.0445], ["Al", 0.1004, 0.5973, 0.1414], ["O", 0.3858, 0.4094, 0.4839], ["O", 0.5131, 0.0597, 0.8534], ["O", 0.7431, 0.2454, 0.5258], ["Ti", 0.5257, 0.8438, 0.5698], ["Al", 0.3821, 0.3069, 0.0557], ["Ti", 0.5719, 0.6523, 0.1918], ["Al", 0.0868, 0.3362, 0.7023], ["Al", 0.024, 0.8337, 0.6525], ["Ti", 0.8901, 0.3729, 0.2119], ["O", 0.3261, 0.7617, 0.9217], ["O", 0.7062, 0.1832, 0.9599], ["N", 0.5967, 0.4742, 0.6474], ["Ti", 0.1581, 0.2306, 0.24], ["Al", 0.4295, 0.0906, 0.5691], ["O", 0.1396, 0.6203, 0.9865], ["N", 0.2302, 0.977, 0.856], ["Ti", 0.3141, 0.5201, 0.3272], ["N", 0.683, 0.9038, 0.5517], ["N", 0.8569, 0.0443, 0.4827], ["O", 0.4329, 0.0405, 0.2509], ["O", 0.0188, 0.9008, 0.3905], ["Al", 0.2751, 0.0608, 0.9987], ["O", 0.9344, 0.8813, 0.7752], ["O", 0.3176, 0.5704, 0.6537], ["O", 0.8922, 0.6614, 0.925], ["O", 0.7317, 0.6049, 0.1507], ["Ti", 0.1464, 0.774, 0.3766], ["O", 0.4726, 0.5875, 0.8307], ["O", 0.0494, 0.6984, 0.2541], ["Ti", 0.6035, 0.4196, 0.8071], ["O", 0.6699, 0.7082, 0.7332], ["O", 0.1697, 0.3034, 0.5731], ["O", 0.0196, 0.3007, 0.1671], ["O", 0.7461, 0.9211, 0.308], ["O", 0.3703, 0.1681, 0.4519], ["N", 0.7852, 0.3654, 0.071]]}, "structure_after_r2scan": {"lattice_angstrom": [[11.286, -0.055, -0.272], [-0.055, 10.7, -0.11], [-0.272, -0.11, 11.608]], "sites_fractional": [["O", 0.5695, 0.0705, 0.6387], ["O", 0.5397, 0.3231, 0.0871], ["O", 0.6328, 0.0458, 0.1145], ["O", 0.1807, 0.1015, 0.0989], ["O", 0.1652, 0.7518, 0.5499], ["Al", 0.2753, 0.2988, 0.4812], ["O", 0.9563, 0.1676, 0.9412], ["N", 0.0581, 0.536, 0.5169], ["O", 0.9474, 0.2042, 0.3785], ["Ti", 0.7741, 0.3532, 0.6067], ["N", 0.1016, 0.7162, 0.756], ["Al", 0.7976, 0.1432, 0.3988], ["O", 0.5312, 0.6896, 0.5407], ["O", 0.2589, 0.8671, 0.3278], ["Ti", 0.6674, 0.2345, 0.1092], ["O", 0.7002, 0.5251, 0.9245], ["Al", 0.4173, 0.1885, 0.8264], ["Ti", 0.8331, 0.8854, 0.458], ["Ti", 0.0463, 0.0559, 0.4463], ["Ti", 0.6707, 0.0133, 0.905], ["Ti", 0.9056, 0.8979, 0.8748], ["O", 0.83, 0.817, 0.1578], ["O", 0.4104, 0.9463, 0.506], ["Ti", 0.022, 0.0701, 0.0573], ["O", 0.3994, 0.9558, 0.0411], ["O", 0.0731, 0.4794, 0.747], ["O", 0.5521, 0.808, 0.1972], ["O", 0.1265, 0.9959, 0.5882], ["O", 0.3174, 0.3165, 0.1851], ["O", 0.9184, 0.069, 0.1727], ["O", 0.1008, 0.2074, 0.7747], ["Ti", 0.0036, 0.5957, 0.8601], ["O", 0.3308, 0.1292, 0.7026], ["O", 0.2642, 0.6204, 0.3733], ["N", 0.1898, 0.3701, 0.3581], ["N", 0.7723, 0.3106, 0.767], ["Ti", 0.1532, 0.8288, 0.886], ["Ti", 0.1624, 0.6021, 0.6528], ["Ti", 0.6637, 0.6134, 0.6071], ["O", 0.4485, 0.5463, 0.2287], ["Ti", 0.3735, 0.5951, 0.8999], ["O", 0.1951, 0.5347, 0.1569], ["O", 0.8305, 0.7075, 0.3675], ["O", 0.9198, 0.4597, 0.9228], ["O", 0.7445, 0.226, 0.2664], ["Ti", 0.8507, 0.2879, 0.9254], ["O", 0.9343, 0.3282, 0.5904], ["Ti", 0.7306, 0.0432, 0.6214], ["Ti", 0.3276, 0.0177, 0.367], ["O", 0.451, 0.8525, 0.721], ["N", 0.0378, 0.912, 0.9839], ["N", 0.4778, 0.3369, 0.7868], ["O", 0.3473, 0.2071, 0.9598], ["Ti", 0.7859, 0.9687, 0.1694], ["Al", 0.8037, 0.5089, 0.0462], ["N", 0.5943, 0.8497, 0.9192], ["Ti", 0.4374, 0.4605, 0.6777], ["Ti", 0.1691, 0.0674, 0.7362], ["Al", 0.5033, 0.9566, 0.1572], ["O", 0.3329, 0.464, 0.976], ["N", 0.1775, 0.1089, 0.3511], ["O", 0.9222, 0.4413, 0.3327], ["Ti", 0.042, 0.3822, 0.444], ["Ti", 0.436, 0.8937, 0.8743], ["O", 0.8077, 0.9666, 0.9894], ["Ti", 0.9101, 0.6176, 0.4841], ["O", 0.9259, 0.583, 0.1194], ["N", 0.7943, 0.5283, 0.5489], ["O", 0.7683, 0.9948, 0.7791], ["Ti", 0.6284, 0.6814, 0.8758], ["Al", 0.85, 0.6747, 0.222], ["O", 0.9252, 0.7715, 0.5682], ["O", 0.5066, 0.638, 0.0067], ["Al", 0.0754, 0.6289, 0.1279], ["O", 0.3695, 0.413, 0.5455], ["O", 0.5065, 0.0595, 0.8632], ["O", 0.7216, 0.2127, 0.5177], ["Ti", 0.5267, 0.8538, 0.5843], ["Al", 0.3854, 0.3363, 0.0546], ["Ti", 0.553, 0.6443, 0.16], ["Al", 0.0618, 0.3281, 0.6827], ["Al", 0.06, 0.8395, 0.6327], ["Ti", 0.8967, 0.3059, 0.2347], ["O", 0.3138, 0.7564, 0.9091], ["O", 0.7, 0.1939, 0.9488], ["N", 0.615, 0.4551, 0.6551], ["Ti", 0.1819, 0.2361, 0.2392], ["Al", 0.4248, 0.0914, 0.5886], ["O", 0.1001, 0.6623, 0.9781], ["N", 0.2446, 0.9807, 0.8638], ["Ti", 0.2929, 0.4957, 0.2696], ["N", 0.6936, 0.8884, 0.5487], ["N", 0.8765, 0.0375, 0.5291], ["O", 0.4306, 0.044, 0.2607], ["O", 0.0136, 0.9051, 0.3955], ["Al", 0.2892, 0.0621, 0.0035], ["O", 0.0291, 0.9337, 0.7643], ["O", 0.3026, 0.5536, 0.734], ["O", 0.8925, 0.728, 0.8684], ["O", 0.7143, 0.5921, 0.1579], ["Ti", 0.1644, 0.7494, 0.3803], ["O", 0.505, 0.5941, 0.7998], ["O", 0.0541, 0.7083, 0.2603], ["Ti", 0.6369, 0.4005, 0.8069], ["O", 0.6949, 0.7054, 0.7376], ["O", 0.148, 0.2888, 0.5631], ["O", 0.0383, 0.2767, 0.1685], ["O", 0.7651, 0.9888, 0.3296], ["O", 0.372, 0.1736, 0.4716], ["N", 0.8067, 0.3417, 0.0863]]}, "run_times": ["r²SCAN and HSE06 on the channel's crystal in our DFT code (4 atoms): 11 s on 16 vCPUs (Intel Xeon).", "melt and quench of the insulator on the channel with PET-MAD, 10 runs (294 atoms): 1,050 to 2,943 s each on 16 vCPUs (AMD EPYC).", "r²SCAN relaxation of the stack in our DFT code, 10 runs (384 atoms): 366 to 888 s each on 16 vCPUs (AMD EPYC, Intel Xeon).", "melt, quench and vibrations of the glass with PET-MAD, on its energy's gradient, 6 runs (110 atoms): 2,274 to 2,552 s each on 4 vCPUs (Intel Xeon).", "r²SCAN relaxation of the glass in our DFT code, 6 runs (110 atoms): 135 to 462 s each on 16 vCPUs (AMD EPYC, Intel Xeon).", "levels of the glass in our DFT code, once with HSE06 and twice with dielectric-dependent PBE0, 6 runs (110 atoms): 293 to 779 s each on 16 vCPUs (AMD EPYC, Intel Xeon)."]}